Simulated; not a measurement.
{"formula": "ZnO", "space_group": "P6_3mc", "property": "the electronic and static permittivities, Born charges and optical vibrations at Γ", "method": {"name": "a repeat of the dielectric response, starting from the crystal as relaxed in r²SCAN", "program": "VASP 6.6.1", "run_in": "r²SCAN", "the_first_calculation_was_run_in": "r²SCAN", "as_run": ["VASP calculated the response to a field from finite fields, and the vibrations at Γ from displacements in r²SCAN, for the crystal as our DFT code relaxed it."], "by_quantity": ["birefringence: r²SCAN, of the electrons alone, at long wavelengths; in size", "refractive index: r²SCAN, of the electrons alone, at long wavelengths"], "the_first_calculation_in_general": "Perturbation theory gives the electronic permittivity and, except in most magnets, the Born charges. Where it can't take the ground state's functional, another stands in. Harmonic vibrations give the ions' part. Against measurements, r²SCAN's electronic permittivity was typically 5% off (HSE06's 2%), at worst 31% high or 66% low, and the top frequency 3%. Across 120 crystals, r²SCAN's static permittivity was typically 4% off below 20, and 21% above. Our DFT code gives the electrons' response and force constants. A repeat uses VASP. Our own scripts take slopes where runs give only forces or Berry phases, impose symmetry and sum rules, find the modes, and apply Gonze and Lee's formulas.", "caveats": ["VASP's response to a field is on a fixed k-mesh, and unlike our DFT code's has no test of its own error."]}, "notes": ["VASP calculated the response to a field from finite fields, and the vibrations at Γ from displacements in r²SCAN, for the crystal as our DFT code relaxed it.", "VASP's response to a field is on a fixed k-mesh, and unlike our DFT code's has no test of its own error. We set its finite fields up to 2.5 times as strong as those from which VASP warns of tunnelling."], "values": {"electronic_permittivity": 4.31, "static_permittivity": 9.0, "refractive_index": 2.076, "birefringence": 0.016, "lowest_optical_vibration_at_Γ_in_cm⁻¹": 91, "highest_vibration_at_Γ_without_the_longitudinal_shift_in_cm⁻¹": 547, "highest_vibration_at_Γ_with_the_longitudinal_shift_in_cm⁻¹": 569}, "structure": {"cell": {"a": 3.236, "c": 5.21}, "sites": [["Zn", "2b", "1/3", "2/3", 0], ["O", "2b", "1/3", "2/3", 0.3798]], "relaxed_in": "r²SCAN", "starting_structure": "a measured one from the Crystallography Open Database"}, "notes_on_the_results": {"notes": ["Electronic permittivity ε∞, with the ions held: 4.29 in the plane of a and b and 4.35 along c, with a mean of 4.31. Well below the gap and above the vibrations, the mean gives a refractive index of 2.076, and the birefringence is 0.016, with the higher index for a field along c.", "Born charges in e, as means over directions: Zn +2.10, O −2.10. For a shift and a field along c they are +2.13 and −2.13.", "Static permittivity, with the ions free and the cell held: 8.71 in the plane of a and b and 9.50 along c, with a mean of 8.97. Of the 4.67 that the ions add to the mean, 2.95 comes from the vibration at 399 cm⁻¹ (kinetic energy 80% O and 20% Zn) and 1.72 from that at 379 cm⁻¹ (80% O and 20% Zn). The polar vibrations' mean frequency, weighted by what each adds and taken over inverse squares, is 391 cm⁻¹.", "Optical vibrations at Γ, without the longitudinal shift, in cm⁻¹: 91 (×2), 260, 379*, 399* (×2), 432 (×2), 547. Those marked * are infrared-active. The lowest one's kinetic energy is 86% Zn and 14% O, and the highest one's 99% O. With the field that a long polar wave brings, the highest frequency in any direction is 569 cm⁻¹, and that vibration's kinetic energy is 80% O and 20% Zn."]}, "run_times": {"this_calculation": ["VASP, r²SCAN finite-field permittivity and Born charges with their ground state (4 atoms, 600 k-points): 23 min on 16 vCPUs (AMD EPYC).", "VASP, r²SCAN forces in one displaced cell for Γ phonons, 4 runs (4 atoms, 600 k-points): 29 to 36 s each on 16 vCPUs (AMD EPYC), summing to 2.2 min.", "Together these used 6.7 vCPU-hours."]}}